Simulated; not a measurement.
{"formula": "DyCuGe", "space_group": "P6_3mc", "property": "the elastic constants, and the bulk, shear and Young's moduli, in HSE06+D3", "method": {"name": "small strains in HSE06, starting from the crystal as relaxed in HSE06+D3", "program": "dft", "run_in": "HSE06+D3", "as_run": ["The DFT code strained the relaxed crystal in HSE06+D3. Its stresses are corrected for a coarse k-mesh by runs of r²SCAN+rVV10. r²SCAN+rVV10 has next to no gap there, so a second coarse mesh checks that correction."], "by_quantity": ["bulk modulus: HSE06+D3, Hill's mean"], "in_general": "The crystal is relaxed in HSE06, with D3 dispersion if its ground state is in HSE06+D3 or has layers, chains or molecules, and strained slightly along each independent direction, in its magnetic order. Each cell's atoms are relaxed on a coarse k-mesh, and r²SCAN's change of stress on a fine one corrects for that, except in magnetic, correlated or nearly gapless insulators. The moduli are Hill's means at 0 K. The DFT code relaxes the crystal and each strained cell's atoms, and gives the stresses. Our own scripts combine them and fit the constants.", "caveats": ["Those differ slightly, which adds to the error of any difference between the runs, and can by itself fail a check.", "Our PAW files hold the 4f electrons of Dy in the core, as those of a trivalent ion, so its 4f moments and levels are left out unless a method treats that shell by name."]}, "notes": ["The DFT code strained the relaxed crystal in HSE06+D3. Its stresses are corrected for a coarse k-mesh by runs of r²SCAN+rVV10. r²SCAN+rVV10 has next to no gap there, so a second coarse mesh checks that correction."], "structure": {"cell": {"a": 4.202, "c": 6.957}, "sites": [["Dy", "2a", 0, 0, 0], ["Cu", "2b", "1/3", "2/3", 0.2121], ["Ge", "2b", "1/3", "2/3", 0.7775]], "relaxed_in": "HSE06+D3", "starting_structure": "a calculated one from the Materials Project"}, "values": {"bulk_modulus_in_HSE06+D3_in_GPa": 107, "shear_modulus_in_HSE06+D3_in_GPa": 78, "Young's_modulus_in_HSE06+D3_in_GPa": 188}, "notes_on_the_results": {"notes": ["Elastic constants in GPa (atoms relaxed under strains of about 2%, x along a and y in the plane of a and b): C₁₁ = 229, C₁₂ = 71.8, C₁₃ = 63.0, C₃₃ = 139, C₄₄ = 93.4.", "A polycrystal, by Hill's mean: bulk modulus 107 GPa, shear modulus 77.7 GPa, Young's modulus 188 GPa, Poisson's ratio 0.21.", "With 196 k-points on the coarse mesh in place of 144, the bulk and shear moduli are 107 and 77.7 GPa, and single strains' stiffnesses move by up to 1%.", "Held at HSE06+D3's lattice and not its own, and with its atoms relaxed, r²SCAN+rVV10 gives a bulk modulus of 118 GPa and a shear modulus of 73.5 GPa."], "on_the_method": {"caveats": ["With 196 k-points on the coarse mesh in place of 144, the bulk and shear moduli are 107 and 77.7 GPa, and single strains' stiffnesses move by up to 1%."]}}, "run_times": {"this_calculation": ["r²SCAN+rVV10 relaxation in a fixed cell for the elastic constants, 5 runs (6 atoms, 2,560 k-points): from 42 s (4 steps) to 11 min (7 steps) on 16 vCPUs, summing to 20 min.", "HSE06+D3 relaxation in a fixed cell for the elastic constants, 4 runs (6 atoms, 144 k-points): from 1.9 min (4 steps) to 12 min (5 steps) on 16 vCPUs, summing to 27 min.", "r²SCAN+rVV10 single point for the elastic constants, 8 runs (6 atoms): from 11 s (144 k-points) to 17 s (196 k-points) on 4 vCPUs (Intel Xeon), summing to 1.8 min.", "r²SCAN+rVV10 single point for the elastic constants, 2 runs (6 atoms, 2,560 k-points): 45 to 52 s each on 4 vCPUs (Intel Xeon).", "r²SCAN+rVV10 single point for the elastic constants, 2 runs (6 atoms, 2,560 k-points): 47 s to 2.1 min each on 16 vCPUs (Intel Xeon).", "HSE06+D3 single point for the elastic constants, 4 runs (6 atoms, 196 k-points): 60 to 99 s each on 16 vCPUs, summing to 5.1 min.", "Together these used 15 vCPU-hours."]}}